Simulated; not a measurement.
{"formula": "CaMn(CO3)2", "space_group": "R-3", "property": "dielectric response", "method": {"name": "r²SCAN+U (U = 1.7 eV on Mn) finite displacements for the vibrations and the Born charges, by forces and Berry phases, and HSE06 perturbation theory for the electronic permittivity, at 0 K, in its magnetic order and averaged over that order's domains", "program": "dft", "known_error": "In our tests of this method on magnetic insulators in which HSE06 gave a value, most of them with a U, the electronic permittivity was typically 5% from the measured one (12 crystals, whose mean errors reached 10%), and the static one typically 7% (15, many measured at room temperature, whose mean errors reached 21%)."}, "notes": ["Perturbation theory here doesn't take r²SCAN with spin, so the electronic permittivity is HSE06's, on the same structure.", "The indices and the reflectance, at normal incidence, hold well below the gap and above the vibrations, and the polarisability is by Clausius and Mossotti's relation. A single permittivity is a mean over directions, and the single index and the reflectance follow from the mean electronic permittivity. The principal indices are listed lowest first, and the birefringence is their spread.", "Tensors have x along a and y in the plane of a and b, and a Born tensor is that of the atom at its site's listed position, with a row for each direction of the field.", "The listed frequencies are harmonic, at Γ and transverse, with each degenerate set given once. Stability away from Γ wasn't calculated.", "The remaining notes are on the crystal's structure and ground state.", "In our tests on oxides of divalent Mn or Ni, the gap in r²SCAN with a U was mostly too narrow, by up to 1.8 eV.", "r²SCAN+U can choose the wrong magnetic order, or give one to a crystal that really has none."], "values": {"static_permittivity": 8.66, "electronic_permittivity": 2.78, "ionic_permittivity": 5.88, "refractive_index": 1.67, "principal_refractive_indices": [1.537, 1.727, 1.727], "birefringence": 0.189, "reflectance_below_the_gap": 0.062, "electronic_polarisability_Å3_per_formula_unit": 9.98, "static_permittivity_tensor": [[9.14, 0, 0], [0, 9.14, 0], [0, 0, 7.7]], "electronic_permittivity_tensor": [[2.98, 0, 0], [0, 2.98, 0], [0, 0, 2.36]], "born_charges_e": [{"site": "Ca", "mean": 2.5, "tensor": [[2.49, 0.18, 0], [-0.18, 2.49, 0], [0, 0, 2.53]]}, {"site": "Mn", "mean": 2.46, "tensor": [[2.56, -0.22, 0], [0.22, 2.56, 0], [0, 0, 2.26]]}, {"site": "C", "mean": 2.31, "tensor": [[3.32, 0.13, 0], [-0.13, 3.32, 0], [0, 0, 0.3]]}, {"site": "O", "mean": -1.6, "tensor": [[-1.5, 0.51, 0.2], [0.58, -2.39, 0.14], [0.19, 0.09, -0.9]]}], "infrared_active_frequencies_cm-1": [122, 129, 204, 260, 293, 310, 714, 851, 1092, 1409], "permittivity_that_each_adds": [1.26, 1.52, 0.79, 0.02, 1.32, 0.47, 0.01, 0.03, 0.0, 0.46], "other_optical_frequencies_cm-1": [167, 206, 287, 343, 711, 857, 1093, 1433], "highest_polar_longitudinal_frequency_cm-1": 1568}, "measured": ["Measured: refractive index 1.727 (kutnohorite, at 589 nm, in the basal plane).", "Measured: refractive index 1.535 (kutnohorite, at 589 nm, along c).", "Measured: size of the birefringence 0.19 (kutnahorite, at 589 nm)."], "structure": {"cell": {"a": 4.891, "c": 16.289}, "sites": [["Ca", "3a", 0, 0, 0], ["Mn", "3b", 0, 0, 0.5], ["C", "6c", 0, 0, 0.2454], ["O", "18f", 0.0195, 0.2722, 0.2462]], "relaxed_in": "r²SCAN+U (U = 1.7 eV on Mn)", "starting_structure": "a calculated one from the Open Quantum Materials Database"}, "ground_state": {"method": "r²SCAN+U", "program": "dft", "energy_above_hull_meV_per_atom": 0, "magnetic_order": "antiferromagnetic"}, "notes_on_the_results": {"notes": ["Of the 5.88 that the ions add to the mean permittivity, 1.52 comes from the vibration at 129 cm⁻¹ (kinetic energy 66% O, 21% Ca and 12% Mn), 1.32 from that at 293 cm⁻¹ (58% O, 27% Ca and 10% Mn) and 1.26 from that at 122 cm⁻¹ (72% O, 13% Mn and 12% Ca). The polar vibrations' mean frequency, weighted by what each adds and taken over inverse squares, is 165 cm⁻¹.", "The lowest optical vibration's kinetic energy is 72% O, 13% Mn and 12% Ca, and the highest one's 74% C and 26% O.", "The structure's symmetry forbids piezoelectricity.", "For comparison, the crystal was relaxed again and calculated wholly in PBEsol, with a U of 3.9 eV on Mn. Its volume there is 0.4% smaller. That gives a mean electronic permittivity of 3.05 and a static one of 9.28, with the lowest vibration at 120 cm⁻¹. That relaxation, and any run in PBEsol with phonons or Berry phases, count in this record's times, but not in its values."]}, "run_times": {"this_property": ["r²SCAN+U finite-difference Γ-point phonons with their ground state (20 atoms, 40 k-points, spin-polarised): 18 min on 16 vCPUs (AMD EPYC).", "r²SCAN+U single point with Berry-phase polarisation, 31 runs (20 atoms, 60 k-points, spin-polarised): 32 to 81 s each on 16 vCPUs, summing to 27 min.", "HSE06 single point (20 atoms, 18 k-points, spin-polarised): 15 s on 16 vCPUs (AMD EPYC).", "HSE06 DFPT permittivity and Born charges with their ground state (20 atoms, 18 k-points, spin-polarised): 4.9 min on 16 vCPUs (AMD EPYC).", "PBEsol+U single point (20 atoms, 40 k-points, spin-polarised): 12 s on 4 vCPUs (AMD EPYC).", "PBEsol+U single point (20 atoms, 168 k-points, spin-polarised): 11 s on 16 vCPUs (AMD EPYC).", "PBEsol+U relaxation (20 atoms, 40 k-points, spin-polarised, 5 steps): 11 s on 16 vCPUs (AMD EPYC).", "PBEsol+U single point with band energies, 2 runs (20 atoms, 168 k-points, spin-polarised): 13 s (bands at 52 k-points) and 29 s (bands at 187 k-points) on 16 vCPUs (AMD EPYC).", "PBEsol+U DFPT Γ-point phonons, permittivity and Born charges with their ground state (20 atoms, 40 k-points, spin-polarised): 7.8 min on 16 vCPUs (AMD EPYC).", "Together these used 16 vCPU-hours."]}}